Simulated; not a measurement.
{"formula": "Sr2Ge3O8", "space_group": "P2_1/c", "property": "refractive index and optical absorption", "method": {"name": "r²SCAN by independent particles, moved to HSE06's gap, without excitons, local fields, phonons or spin–orbit coupling", "program": "dft", "known_error": "In our tests on 54 crystals with direct gaps over 1.2 eV, it missed the refractive index measured below the gap by 3% on average, while Abbe numbers were about a quarter too high, and absorption near the edge was often only half the measured."}, "notes": ["The remaining notes are on the crystal's structure and ground state.", "The gap in r²SCAN is typically 20 to 30% too narrow, by our tests."], "values": {"refractive_index_at_long_wavelengths": 1.7, "electronic_permittivity": 2.87, "refractive_index_at_589_nm": 1.72, "refractive_index_at_589_nm_by_polarisation": {"along b": 1.69, "perpendicular to the bc plane": 1.7, "along c": 1.75}, "birefringence_at_long_wavelengths": 0.064, "birefringence_at_589_nm": 0.066, "abbe_number": 49, "onset_of_direct_absorption_at_1_per_μm_eV": 5.18, "onset_above_band_gap_eV": 0.32, "onset_of_direct_absorption_at_10_per_μm_eV": 6.34, "direct_absorption_at_589_nm_per_μm": 0, "efficiency_of_an_ideal_solar_cell_0.5_μm_thick_by_direct_absorption_percent": 0.0}, "structure": {"cell": {"a": 12.298, "b": 4.594, "c": 14.061, "beta": 93.91}, "sites": [["Sr", "4e", 0.0892, 0.2174, 0.1002], ["Sr", "4e", 0.3567, 0.7255, 0.0277], ["Ge", "4e", 0.1358, 0.175, 0.3846], ["Ge", "4e", 0.2173, 0.6766, 0.2664], ["Ge", "4e", 0.4764, 0.6693, 0.319], ["O", "4e", 0.0077, 0.2494, 0.4206], ["O", "4e", 0.1179, 0.6917, 0.8412], ["O", "4e", 0.1765, 0.1932, 0.7715], ["O", "4e", 0.2234, 0.7287, 0.6503], ["O", "4e", 0.2323, 0.2168, 0.4781], ["O", "4e", 0.3381, 0.7263, 0.3408], ["O", "4e", 0.455, 0.249, 0.075], ["O", "4e", 0.4966, 0.2078, 0.7965]], "relaxed_in": "r²SCAN", "starting_structure": "a calculated one from the Open Quantum Materials Database"}, "ground_state": {"method": "r²SCAN", "program": "dft", "energy_above_hull_meV_per_atom": 33, "magnetic_order": "none"}, "notes_on_the_results": {"notes": ["Every transition is moved up by 1.13 eV, which makes the least direct gap 4.86 eV, as in HSE06. That is also its band gap.", "The transition across r²SCAN's least direct gap, at Γ, is weak: its Kane energy 2|p|²/m is 0.61 eV, as a mean over polarisations. That is summed over the 2 transitions within about 0.03 eV of the lowest. The first transition at that point whose mean Kane energy is 1 eV or more lies 0.38 eV higher.", "Direct absorption that is under 1 per μm, but can still matter in a thick piece, begins at the least direct gap of 4.86 eV.", "Some polarisation reaches 1 per μm at 4.89 eV, and at 5.49 eV all of them do, a spread of 0.60 eV. The first polarisation lies at 20° from a and the last at 11° from c, 85° apart.", "The onsets share the error of HSE06's gap. In our tests on crystals other than halides to which it gave 4 to 6 eV, HSE06 missed 14 measured band gaps by 0.4 eV on average, nearly always too narrow, and 28 edges of absorption by as much, either way."]}, "run_times": {"this_property": ["HSE06 single point with band energies (52 atoms, 6 k-points, bands at 6 k-points): 39 s on 32 vCPUs (AMD EPYC).", "r²SCAN single point with independent-particle optics (52 atoms, 24 k-points, 424 bands, k·p interpolation between the k-points): 78 s on 16 vCPUs (AMD EPYC).", "r²SCAN single point with independent-particle optics (52 atoms, 24 k-points, 1 k-point for the optics, 132 empty bands): 43 s on 16 vCPUs (AMD EPYC).", "Together these used 53 vCPU-minutes."]}}